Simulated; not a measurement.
{"formula": "Cu3InS4", "space_group": "Pmn2_1", "property": "Bader charges", "method": {"name": "r²SCAN, with Bader's analysis of the density", "program": "our DFT code", "known_error": "In our tests on over 100 crystals, our DFT code's and VASP's mean charges of an element differed by 0.01 e in the median, and by about 0.3 e at most, in perchlorates, where our DFT code's match a calculation with all the electrons."}, "notes": ["A Bader charge is not an oxidation state: in a salt it's usually smaller, and in an alloy it also counts how the atoms share the space.", "Our own script averages the atoms' charges, and gives any maximum of the density on a bond between two like atoms of a non-metal or metalloid to those atoms.", "Electrons between the atoms, as in an electride, count as an atom's unless the density has a maximum there."], "structure": {"cell": {"a": 7.503, "b": 6.481, "c": 6.295}, "sites": [["Cu", "2a", 0, 0.1728, 0], ["Cu", "4b", 0.2496, 0.6644, 0.001], ["In", "2a", 0, 0.8379, 0.5007], ["S", "2a", 0, 0.1961, 0.6428], ["S", "2a", 0, 0.839, 0.1055], ["S", "4b", 0.2342, 0.3435, 0.144]], "relaxed_in": "r²SCAN", "starting_structure": "a calculated one from the Alexandria database"}, "values": {"mean_charges_e": {"Cu": 0.63, "In": 1.31, "S": -0.8}, "mean_basin_volumes_Å3": {"Cu": 13.2, "In": 18.3, "S": 23.8}}, "ground_state": {"method": "r²SCAN", "program": "our DFT code", "energy_above_hull_meV_per_atom": 11, "magnetic_order": "none"}, "notes_on_the_results": {"notes": ["The remaining notes are on the crystal's structure and ground state.", "Another structure of this formula, one built by analogy with a form of Cu₃SnS₄, in space group I-42m, lies 8 meV per atom below the crystal."]}, "run_times": {"this_property": ["Our DFT code, r²SCAN single point with Bader charges (16 atoms, 300 k-points): 24 s on 16 vCPUs (AMD EPYC)."]}}